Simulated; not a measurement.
{"formula": "TlYVCl6", "space_group": "P-31c", "property": "lattice thermal conductivity", "of": {"temperature_K": 300}, "method": {"name": "the phonons' Boltzmann equation by relaxation times, with three-phonon and isotope scattering but none by spins, and wave-like tunnelling between branches, on forces from r²SCAN+U+rVV10", "program": "The DFT code and phono3py 4.13, with our own scripts for the force constants", "known_error": "In our tests near 300 K, some in PBEsol, crystals that were too anharmonic for this method or had imaginary modes came out at 0.3 to 4 times the measured value."}, "notes": ["The crystal is taken as perfectly ordered, and any mixing of its elements on one kind of site, as in a solid solution, would usually lower the conductivity, and greatly if their masses differ widely.", "The forces are those of the antiferromagnetic state that was calculated, at 0 K. Heat that the spins carry is left out, and so is their scattering of phonons. That scattering would lower the lattice's part, above all where the spins are disordered. In our test at 300 K, MnF₂, MnO and MnTe, and NiO and Fe₂O₃ with a U, came out at 0.7 to 1.4 times their measured conductivities, but Cr₂O₃ at 3.4 times.", "Wavevectors q are in the reciprocal axes of the conventional cell.", "The vibrations are calculated without spin–orbit coupling, which can shift them with such heavy atoms.", "The remaining notes are on the crystal's structure and ground state.", "In our tests on five chlorides and bromides, the gap in r²SCAN with a U was up to 1.5 eV too narrow.", "With spin–orbit coupling a gap in r²SCAN+U+rVV10 is usually too narrow, so it needn't be nearer the real one than the gap without.", "r²SCAN+U+rVV10 can choose the wrong magnetic order, or give one to a crystal that really has none."], "caution": "Some of these results are doubtful; see the notes after them.", "structure": {"cell": {"a": 6.65, "c": 13.768}, "sites": [["Tl", "2b", 0, 0, 0], ["Y", "2c", "1/3", "2/3", 0.25], ["V", "2d", "2/3", "1/3", 0.25], ["Cl", "12i", 0.0156, 0.3767, 0.6432]], "relaxed_in": "r²SCAN+U+rVV10 (U = 1 eV on V)", "starting_structure": "a calculated one from the Alexandria database"}, "values": {"conductivity_W_per_m_K": null}, "ground_state": {"method": "r²SCAN+U+rVV10", "program": "dft", "energy_above_hull_meV_per_atom": 41, "magnetic_order": "antiferromagnetic", "kind_of_order_is_decided_in_this_method": false}, "notes_on_the_results": {"notes": ["The conductivity isn't settled, since the fitted force constants give imaginary phonons, among them one of 10i cm⁻¹ at q = (1/3, 0, 0) (in the Brillouin zone of P-31c), with 69% of its kinetic energy on Cl and 12% on Y, which may be the fit's error or a real instability.", "With the imaginary modes simply left out, phono3py gives 0.40 W/(m K) at 300 K, as a mean over directions, with principal values from 0.25 to 0.48. That is by relaxation times and tunnelling, and without four-phonon scattering. It may be far off, and counts as no value. In our test in DFT, five real crystals with modes of up to 110i cm⁻¹ came out at 0.3 to 1.9 times their measured conductivities.", "Its harmonic spectrum, by frozen waves, leaves it unsettled whether any mode is imaginary. The lowest came out at 9i cm⁻¹ at q = (1/3, 0, 0).", "The remaining notes are on the crystal's structure and ground state.", "The magnetic order is undecided, since the lowest states are too close to rank with confidence.", "The gap depends on the order: in r²SCAN+U+rVV10 and on the same k-points, another state, with a net moment of 3.0 μB per formula unit, has a gap that is 0.12 eV narrower."]}, "run_times": {"this_property": ["Drawing of randomly displaced supercells: 2 s on 4 vCPUs (AMD EPYC).", "r²SCAN+U+rVV10 single point, 82 runs (spin-polarised): from 15 s (54 atoms, 2 k-points) to 2.2 min (90 atoms, 2 k-points) on 16 vCPUs (Intel Xeon), summing to 56 min.", "PBEsol+U single point (18 atoms, 32 k-points, spin-polarised): 23 s on 4 vCPUs (Intel Xeon).", "PBEsol+U relaxation, 2 runs (18 atoms, spin-polarised): 17 s (108 k-points, 2 steps) and 22 s (32 k-points, 7 steps) on 16 vCPUs (Intel Xeon).", "PBEsol+U single point with band energies, 3 runs (18 atoms, 108 k-points, spin-polarised): from 39 s (bands at 40 k-points) to 60 s (bands at 71 k-points) on 16 vCPUs (Intel Xeon), summing to 2.6 min.", "PBEsol+U DFPT permittivity and Born charges with their ground state (18 atoms, 32 k-points, further k-points of its own for the field's response, spin-polarised): 36 s on 16 vCPUs (Intel Xeon).", "phono3py, harmonic phonons, after a fit of force constants to given forces (18 atoms, 405 q-points): 67 s on 16 vCPUs (AMD EPYC).", "phono3py, phonon Boltzmann transport by relaxation times with three-phonon scattering, after a fit of force constants to given forces (18 atoms, 405 q-points): 2.3 min on 16 vCPUs (AMD EPYC).", "Together these used 17 vCPU-hours."]}}